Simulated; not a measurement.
{"formula": "Zn2SnO4", "space_group": "P4_122", "property": "a dopant's or impurity's charge states, levels and formation energy", "of": {"defect": "Na on Sn's site"}, "series": ["Guests on Sn's site in Zn2SnO4 (P4_122)", "Na on Sn's site in different crystals"], "results": {"r²SCAN": {"method": {"name": "r²SCAN supercell at one k-point, searched from several starting structures in PBEsol, with more supplied afterwards, corrected for its size, and set against HSE06's band edges, with the energies of the states that are stable or nearly so from a larger supercell of 280 atoms", "program": "VASP 6.6.1 for the supercells and the alignment of the band edges, and our DFT code for the host's permittivities, gap in HSE06 and competing phases, with our own scripts for the search, the relaxations and the size correction", "known_error": "As it's run here, against 16 measured levels of s and p elements on a site (12 in Si or Ge), this method was 0.09 eV off on average, or 7% of the gap (34% at worst), where guessing mid-gap is 31% off. That passed our mark. It gave no value for 2 more. The tests of the method as it's run here weren't blind: the calculation, and our rules for which values count, were refined after results on those cases had been seen, though nothing was fitted to them. Formation energies were checked only for 8 interstitial 3d metals in Si, and were 0.43 eV (16%) from measured ones on average, and mostly too low.", "formation_energies": "They are VASP's, all raised by 0.12 eV, which is our DFT code's difference from it on single points at a charge of −1, each with its own elements. That is because VASP's PAW files here are lighter. At a charge of +2 the shifted energy still lies about 0.18 eV above our DFT code's."}, "values": {"host_band_gap_in_HSE06_eV": 3.27, "stable_charges": [0, -1, -2, -3], "further_charges_may_be_stable": true, "transition_levels": [{"charges": "0/-1", "above_valence_band_eV": 1.63, "below_conduction_band_eV": 1.64}, {"charges": "-1/-2", "above_valence_band_eV": 1.73, "below_conduction_band_eV": 1.54}, {"charges": "-2/-3", "above_valence_band_eV": 2.26, "below_conduction_band_eV": 1.01}], "formation_energy_with_fermi_level_at_valence_band_top_eV": {"0": 4.9, "-1": 6.53, "-2": 8.26, "-3": 10.52}, "formation_energy_with_fermi_level_in_mid_gap_eV": 4.89, "growth_for_these_energies": {"favours_the_defect": "most", "chemical_potentials_from_elements_at_0_K_eV": {"Na": -2.42, "Sn": -3.41}, "in_equilibrium_with": ["the phases into which the crystal would decompose, in its place", "O₂ gas at 1000 K and 1 bar", "solid SnO₂ from the Materials Project", "solid Na₂SnO₃ from the Materials Project"]}, "unpaired_electrons": {"0": 1, "-1": 0, "-2": 1, "-3": 0}, "capture_of_a_carrier": {"charge_before": 0, "captures": "electron", "zero_phonon_line_eV": 1.64, "relaxation_energy_eV": 1.29, "mean_phonon_energy_meV": 82, "huang_rhys_factor": 15.8, "classical_barrier_to_nonradiative_capture_eV": 0.02, "emission_peak_if_radiative_eV": null, "emission_width_at_300_K_eV": null}}, "bader_charges": {"method": "Bader's partition of r²SCAN's density in our DFT code, on VASP's structures and spins, in units of e. They are usually much smaller than formal charges.", "by_the_cell's_charge": {"+2": {"guest": 0.87, "atom_that_it_replaces": 2.53, "nearest_neighbours": [{"element": "O", "count": 5, "mean_charge": -1.02, "in_the_perfect_crystal": -1.31}]}, "0": {"guest": 0.86, "atom_that_it_replaces": 2.53, "nearest_neighbours": [{"element": "O", "count": 6, "mean_charge": -1.03, "in_the_perfect_crystal": -1.31}]}, "−1": {"guest": 0.85, "atom_that_it_replaces": 2.53, "nearest_neighbours": [{"element": "O", "count": 6, "mean_charge": -1.12, "in_the_perfect_crystal": -1.31}]}, "−2": {"guest": 0.85, "atom_that_it_replaces": 2.53, "nearest_neighbours": [{"element": "O", "count": 6, "mean_charge": -1.26, "in_the_perfect_crystal": -1.31}]}, "−3": {"guest": 0.85, "atom_that_it_replaces": 2.53, "nearest_neighbours": [{"element": "O", "count": 6, "mean_charge": -1.33, "in_the_perfect_crystal": -1.31}]}}}, "second_code": {"method": "Our DFT code repeated the stable states in r²SCAN as single points on VASP's structures and spins, with its own PAW files and its own energies of the elements. It then searched each for a lower electronic state, with the spin free and the atoms held. The structures, the band edges, any change in a larger supercell and any hydrogen-like estimate are taken from the first calculation, so those aren't checked.", "levels_above_valence_band": {"(0/−1)": {"VASP_eV": 1.63, "dft_eV": 1.72, "difference_as_percent_of_the_gap": 2.5}, "(−1/−2)": {"VASP_eV": 1.73, "dft_eV": 1.77, "difference_as_percent_of_the_gap": 1.2}, "(−2/−3)": {"VASP_eV": 2.26, "dft_eV": 2.23, "difference_as_percent_of_the_gap": -0.9}}, "formation_energy_from_the_elements_in_mid_gap": {"VASP_eV": 5.77, "dft_eV": 5.89, "difference_as_percent": 2.1}, "search_by_charge": {"+2": "It found no state more than 0.05 eV lower.", "0": "It found no state more than 0.05 eV lower.", "−1": "It found no state more than 0.05 eV lower.", "−2": "It found no state more than 0.05 eV lower.", "−3": "It found no state more than 0.05 eV lower."}}, "g0w0": {"method": "Our DFT code ran G₀W₀ from r²SCAN, without spin–orbit coupling, on the host's own cell, with a k-mesh of 3×3×2, and on the defect's closed shells, with the supercell's 112 sites and one k-point. A closed shell's quasiparticle gives the level with the atoms held, and our own code corrects that for the cell's size, taking its charge as a point. VASP's energy of the relaxation that follows is added where an electron leaves, and subtracted where one arrives. A level that takes several electrons at once is the mean of its steps. These levels weren't converged in the cell's size or checked against measurements, and a d or f level can depend strongly on the functional from which G₀W₀ starts.", "host's_gap_eV": 3.85, "levels": {"(0/−1)": {"r²SCAN's_level_as_percent_of_HSE06's_gap": 50, "G₀W₀'s_level_above_its_valence_band_eV": 1.29, "as_percent_of_its_gap": 34, "steps": [{"from_charge": -1, "to_charge": 0, "G₀W₀'s_level_with_the_atoms_held_eV": 0.76, "r²SCAN's_relaxation_energy_eV": 0.54}]}, "(−2/−3)": {"r²SCAN's_level_as_percent_of_HSE06's_gap": 69, "G₀W₀'s_level_above_its_valence_band_eV": 2.15, "as_percent_of_its_gap": 56, "steps": [{"from_charge": -3, "to_charge": -2, "G₀W₀'s_level_with_the_atoms_held_eV": 1.82, "r²SCAN's_relaxation_energy_eV": 0.43, "change_in_a_larger_supercell_eV": -0.1}]}}}}, "HSE06": {"method": {"name": "HSE06 supercell at one k-point, with the atoms relaxed from where r²SCAN left them after a search in PBEsol, and also from where the other hybrid did, and from the structures that were supplied afterwards, and corrected for its size, with r²SCAN's changes of energy in a larger supercell of 280 atoms", "program": "Our DFT code, after the semilocal runs in VASP 6.6.1, with our own scripts for the search, the relaxations and the size correction", "known_error": "As it's run here, against 18 measured levels of s and p elements on a site (13 in Si or Ge), this method was 0.08 eV off on average, or 9% of the gap (36% at worst), and mostly too high, where guessing mid-gap is 32% off. That passed our mark. The tests of the method as it's run here weren't blind: the calculation, and our rules for which values count, were refined after results on those cases had been seen, though nothing was fitted to them."}, "values": {"host_band_gap_eV": 3.31, "stable_charges": [0, -1, -3], "further_charges_may_be_stable": true, "transition_levels": [{"charges": "0/-1", "above_valence_band_eV": 1.78, "below_conduction_band_eV": 1.53}, {"charges": "-1/-3", "above_valence_band_eV": 2.1, "below_conduction_band_eV": 1.21}], "capture_of_a_carrier": {"charge_before": -1, "captures": "hole", "zero_phonon_line_eV": 1.78, "relaxation_energy_eV": null, "mean_phonon_energy_meV": null, "huang_rhys_factor": null, "classical_barrier_to_nonradiative_capture_eV": null, "emission_peak_if_radiative_eV": null, "emission_width_at_300_K_eV": null}}}, "DD-RSH-CAM": {"method": {"name": "DD-RSH-CAM supercell at one k-point, with the atoms relaxed from where r²SCAN left them after a search in PBEsol, and also from where the other hybrid did, and from the structures that were supplied afterwards, and corrected for its size, with r²SCAN's changes of energy in a larger supercell of 280 atoms", "program": "Our DFT code, after the semilocal runs in VASP 6.6.1, with our own scripts for the search, the relaxations and the size correction", "known_error": "As it's run here, against 16 measured levels of s and p elements on a site (13 in Si or Ge), this method was 0.10 eV off on average, or 10% of the gap (42% at worst), and mostly too high, where guessing mid-gap is 31% off. That passed our mark. It gave no value for 2 more. The tests of the method as it's run here weren't blind: the calculation, and our rules for which values count, were refined after results on those cases had been seen, though nothing was fitted to them."}, "values": {"host_band_gap_eV": 4.78, "stable_charges": [1, 0, -1, -2, -3], "further_charges_may_be_stable": true, "transition_levels": [{"charges": "+1/0", "above_valence_band_eV": 1.67, "below_conduction_band_eV": 3.11}, {"charges": "0/-1", "above_valence_band_eV": 3.01, "below_conduction_band_eV": 1.77}, {"charges": "-1/-2", "above_valence_band_eV": 3.1, "below_conduction_band_eV": 1.68}, {"charges": "-2/-3", "above_valence_band_eV": 3.39, "below_conduction_band_eV": 1.39}]}}}, "formation_energy_from_the_elements_in_mid_gap": {"about": "The guest comes from its element at 0 K, and any atom that it replaces returns to its own, so no compound limits their chemical potentials. The Fermi level is in the middle of HSE06's gap, and each method has its own lowest charge there. The elements have r²SCAN's structures and magnetic orders in each method, but for weak moments and moves worth under 0.05 eV, and any change that r²SCAN found in a larger supercell is added in each, unless the notes on HSE06 say otherwise. Unless it's noted otherwise, the r²SCAN and rev-vdW-DF2 values are VASP's, shifted by our DFT code's difference from it on single points in r²SCAN. The HSE06 value comes from the same code and supercells as its levels, with no dispersion forces. The rev-vdW-DF2 value comes from single points in VASP on r²SCAN's structures and spins, at each charge within 0.5 eV of the lowest in r²SCAN. HSE06's and rev-vdW-DF2's formation energies haven't been checked against measurements. The charge in mid-gap is −1 in r²SCAN, 0 in HSE06, −1 in rev-vdW-DF2.", "r²SCAN": {"program": "VASP, shifted towards our DFT code", "charge": -1, "energy_eV": 5.89}, "HSE06": {"program": "our DFT code", "charge": 0, "energy_eV": 5.67, "by_charge_with_fermi_level_at_valence_band_top_eV": {"0": 5.67, "−1": 7.46, "−3": 11.66}}, "rev-vdW-DF2": {"program": "VASP, shifted towards our DFT code", "charge": -1, "energy_eV": 5.59}, "agreement": {"on_the_sign": "they agree", "spread_eV": 0.3, "spread_as_percent_of_the_mean_size": 5}}, "explaining_quantities": {"about": "These are for the first supercell, and the charges that came out stable, except those whose energy is only an estimate. Each functional relaxes from the last one's structure, and stops once it's predicted to gain under 8 meV more (16 in r²SCAN, after its first step), so distances may be a few hundredths of an Å off its own minimum, or still the last one's. One k-point can split bonds that should be equal, by as much as 6% for a soft centre in a narrow gap, and so a splitting of that size doesn't show a real distortion. A guest's move off its site may be false too. Orbitals are Kohn–Sham ones at the supercell's one k-point, which misses the band edges, and count from that functional's own valence-band top with no correction for the cell's charge, so they aren't transition levels. The nearest atoms needn't all be bonded.", "host_band_edges_on_r²SCAN's_structure_with_the_mean_potentials_aligned": {"r²SCAN": {"valence_band_top_eV": 0.0, "conduction_band_bottom_eV": 2.01}, "HSE06": {"valence_band_top_eV": -0.96, "conduction_band_bottom_eV": 2.31}}, "host_static_permittivity_in_r²SCAN_principal_values": [10.9, 10.9, 10.9], "r²SCAN": {"moments_and_shares": "within VASP's atomic spheres", "nearest_atoms_of_the_replaced_atom_Å": {"O": [2.04, 2.04, 2.08, 2.08, 2.11, 2.11]}, "by_charge": {"+2": {"is_settled": false, "nearest_atoms_Å": {"O": [2.15, 2.19, 2.19, 2.28, 2.33, 2.63]}, "guest_off_its_site_Å": 0.27, "largest_move_of_a_host_atom_Å": 2.32, "the_cell's_moment_μB": 1, "moment_on_the_guest_μB": 0.0, "highest_filled_orbital": {"eV": -0.01, "percent_on_the_guest": 0}, "lowest_empty_orbital": {"eV": 0.06, "percent_on_the_guest": 0}}, "0": {"nearest_atoms_Å": {"O": [2.17, 2.17, 2.22, 2.22, 2.25, 2.26]}, "guest_off_its_site_Å": 0.29, "largest_move_of_a_host_atom_Å": 0.93, "the_cell's_moment_μB": 1, "moment_on_the_guest_μB": 0.0, "highest_filled_orbital": {"eV": 0.18, "percent_on_the_guest": 0}, "lowest_empty_orbital": {"eV": 0.81, "percent_on_the_guest": 0}}, "-1": {"nearest_atoms_Å": {"O": [2.17, 2.17, 2.18, 2.18, 2.25, 2.25]}, "guest_off_its_site_Å": 0.29, "largest_move_of_a_host_atom_Å": 0.84, "the_cell's_moment_μB": 0, "highest_filled_orbital": {"eV": 0.45, "percent_on_the_guest": 0}, "lowest_empty_orbital": {"eV": 2.82, "percent_on_the_guest": 0}}, "-2": {"nearest_atoms_Å": {"O": [2.24, 2.24, 2.25, 2.25, 2.28, 2.28]}, "guest_off_its_site_Å": 0.03, "largest_move_of_a_host_atom_Å": 0.2, "the_cell's_moment_μB": 1, "moment_on_the_guest_μB": 0.0, "highest_filled_orbital": {"eV": 0.44, "percent_on_the_guest": 0}, "lowest_empty_orbital": {"eV": 0.61, "percent_on_the_guest": 0}}, "-3": {"nearest_atoms_Å": {"O": [2.22, 2.22, 2.26, 2.27, 2.32, 2.32]}, "guest_off_its_site_Å": 0.04, "largest_move_of_a_host_atom_Å": 0.22, "the_cell's_moment_μB": 0, "highest_filled_orbital": {"eV": 0.86, "percent_on_the_guest": 0}, "lowest_empty_orbital": {"eV": 2.94, "percent_on_the_guest": 0}}}}, "HSE06": {"moments_and_shares": "Hirshfeld's and Voronoi's, in our DFT code", "nearest_atoms_of_the_replaced_atom_Å": {"O": [2.03, 2.03, 2.07, 2.07, 2.1, 2.1]}, "by_charge": {"+3": {"is_settled": false, "nearest_atoms_Å": {"O": [2.21, 2.35, 2.48, 2.56, 2.74], "Zn": [2.67]}, "guest_off_its_site_Å": 2.17, "largest_move_of_a_host_atom_Å": 1.94, "the_cell's_moment_μB": 0, "highest_filled_orbital": {"eV": 0.02, "percent_on_the_guest": 0}, "lowest_empty_orbital": {"eV": 1.8, "percent_on_the_guest": 0}}, "0": {"nearest_atoms_Å": {"O": [2.15, 2.15, 2.21, 2.21, 2.25, 2.25]}, "guest_off_its_site_Å": 0.27, "largest_move_of_a_host_atom_Å": 0.97, "the_cell's_moment_μB": 1, "moment_on_the_guest_μB": 0.0, "highest_filled_orbital": {"eV": 0.27, "percent_on_the_guest": 1}, "lowest_empty_orbital": {"eV": 2.85, "percent_on_the_guest": 0}}, "-1": {"nearest_atoms_Å": {"O": [2.17, 2.17, 2.19, 2.19, 2.26, 2.26]}, "guest_off_its_site_Å": 0.27, "largest_move_of_a_host_atom_Å": 0.86, "the_cell's_moment_μB": 0, "highest_filled_orbital": {"eV": 0.6, "percent_on_the_guest": 0}, "lowest_empty_orbital": {"eV": 4.12, "percent_on_the_guest": 0}}, "-3": {"nearest_atoms_Å": {"O": [2.23, 2.23, 2.27, 2.27, 2.33, 2.33]}, "guest_off_its_site_Å": 0.05, "largest_move_of_a_host_atom_Å": 0.24, "the_cell's_moment_μB": 0, "highest_filled_orbital": {"eV": 0.88, "percent_on_the_guest": 1}, "lowest_empty_orbital": {"eV": 4.23, "percent_on_the_guest": 0}}}}, "DD-RSH-CAM": {"moments_and_shares": "Hirshfeld's and Voronoi's, in our DFT code", "nearest_atoms_of_the_replaced_atom_Å": {"O": [2.01, 2.01, 2.06, 2.06, 2.09, 2.09]}, "by_charge": {"+3": {"is_settled": false, "nearest_atoms_Å": {"O": [2.19, 2.35, 2.5, 2.57, 2.8], "Zn": [2.65]}, "guest_off_its_site_Å": 2.16, "largest_move_of_a_host_atom_Å": 1.96, "the_cell's_moment_μB": 0, "highest_filled_orbital": {"eV": 0.03, "percent_on_the_guest": 0}, "lowest_empty_orbital": {"eV": 4.01, "percent_on_the_guest": 0}}, "+1": {"nearest_atoms_Å": {"O": [2.11, 2.14, 2.18, 2.18, 2.2, 2.45]}, "guest_off_its_site_Å": 0.3, "largest_move_of_a_host_atom_Å": 1.04, "the_cell's_moment_μB": 2, "moment_on_the_guest_μB": 0.01, "highest_filled_orbital": {"eV": 0.19, "percent_on_the_guest": 1}, "lowest_empty_orbital": {"eV": 3.91, "percent_on_the_guest": 3}}, "0": {"nearest_atoms_Å": {"O": [2.15, 2.15, 2.2, 2.2, 2.25, 2.25]}, "guest_off_its_site_Å": 0.27, "largest_move_of_a_host_atom_Å": 0.97, "the_cell's_moment_μB": 1, "moment_on_the_guest_μB": 0.0, "highest_filled_orbital": {"eV": 0.36, "percent_on_the_guest": 1}, "lowest_empty_orbital": {"percent_on_the_guest": 0}}, "-1": {"nearest_atoms_Å": {"O": [2.17, 2.17, 2.18, 2.18, 2.26, 2.26]}, "guest_off_its_site_Å": 0.25, "largest_move_of_a_host_atom_Å": 0.87, "the_cell's_moment_μB": 0, "highest_filled_orbital": {"eV": 0.73, "percent_on_the_guest": 0}, "lowest_empty_orbital": {"eV": 5.62, "percent_on_the_guest": 0}}, "-2": {"nearest_atoms_Å": {"O": [2.21, 2.24, 2.26, 2.26, 2.28, 2.4]}, "guest_off_its_site_Å": 0.07, "largest_move_of_a_host_atom_Å": 0.33, "the_cell's_moment_μB": 1, "moment_on_the_guest_μB": 0.01, "highest_filled_orbital": {"eV": 0.76, "percent_on_the_guest": 2}, "lowest_empty_orbital": {"eV": 4.78, "percent_on_the_guest": 3}}, "-3": {"nearest_atoms_Å": {"O": [2.23, 2.23, 2.27, 2.27, 2.33, 2.33]}, "guest_off_its_site_Å": 0.05, "largest_move_of_a_host_atom_Å": 0.25, "the_cell's_moment_μB": 0, "highest_filled_orbital": {"eV": 1.01, "percent_on_the_guest": 2}, "lowest_empty_orbital": {"eV": 5.73, "percent_on_the_guest": 0}}}}}, "structure": {"host": {"relaxed_in": "r²SCAN", "relaxed_by": "our DFT code", "cell": {"a": 6.133, "c": 8.615}, "sites": [["Zn", "4a", 0, 0.225, 0], ["Zn", "4c", 0.2538, 0.2538, 0.375], ["Sn", "4b", 0.5, 0.2339, 0], ["O", "8d", 0.0103, 0.2554, 0.7561], ["O", "8d", 0.2574, 0.4776, 0.9901]], "starting_structure": "a calculated one from the Alexandria database"}, "defect_in_r²SCAN": {"supercell_vectors_Å": [[6.133, 6.133, -8.615], [6.133, -6.133, -8.615], [-6.133, 6.133, -8.615]], "the_16_nearest_atoms_from_the_guest_by_charge_Å": {"+2, not settled": [["O", 1.63, -1.38, 0.24], ["O", -1.77, 1.07, 0.71], ["O", -0.39, 0.32, -2.13], ["O", 1.49, 1.72, 0.15], ["O", 0.12, 0.29, 2.3], ["O", -1.47, 2.18, -0.04], ["Zn", 2.89, 0.23, 0.07], ["Zn", 1.51, -1.18, 2.25], ["Zn", -1.78, -1.11, -2.3], ["Sn", 1.47, 1.85, 2.18], ["Sn", -1.7, 1.86, -2.17], ["Zn", 1.44, -2.85, -1.03], ["Zn", -3.4, 0.2, -0.02], ["Zn", 1.33, 0.36, -3.14], ["O", -0.25, -2.71, -2.14], ["O", 2.97, 0.35, -2.0]], "0": [["O", -1.72, 1.32, -0.13], ["O", 1.72, 1.32, 0.13], ["O", -0.68, -2.11, 0.0], ["O", 0.69, -2.11, 0.0], ["O", 0.23, -0.17, 2.23], ["O", -0.23, -0.17, -2.24], ["Sn", -1.6, 1.34, -2.16], ["Sn", 1.6, 1.34, 2.15], ["Zn", -3.1, -0.1, -0.05], ["Zn", 3.11, -0.1, 0.05], ["Zn", 1.56, -1.64, 2.28], ["Zn", -1.55, -1.64, -2.28], ["Zn", -1.53, 2.83, 1.06], ["Zn", 1.54, 2.83, -1.06], ["Zn", -1.45, -0.17, 3.21], ["Zn", 1.46, -0.17, -3.22]], "-1": [["O", -1.71, 1.33, -0.13], ["O", 1.71, 1.33, 0.13], ["O", 0.76, -2.04, 0.05], ["O", -0.76, -2.04, -0.05], ["O", 0.18, -0.13, 2.24], ["O", -0.18, -0.13, -2.24], ["Sn", 1.59, 1.33, 2.16], ["Sn", -1.59, 1.33, -2.16], ["Zn", 1.45, -1.68, 2.1], ["Zn", -1.45, -1.68, -2.1], ["Zn", -3.07, -0.12, -0.04], ["Zn", 3.07, -0.12, 0.04], ["Zn", 1.53, 2.83, -1.07], ["Zn", -1.53, 2.83, 1.07], ["Zn", -1.47, -0.17, 3.22], ["Zn", 1.47, -0.17, -3.23]], "-2": [["O", -1.64, -1.52, -0.09], ["O", 1.64, -1.52, 0.09], ["O", 0.21, 0.09, 2.24], ["O", -0.21, 0.09, -2.24], ["O", -1.67, 1.55, -0.09], ["O", 1.68, 1.55, 0.09], ["Zn", -2.96, -0.05, 0.02], ["Zn", 2.96, -0.05, -0.03], ["Zn", 1.6, -1.42, 2.1], ["Zn", -1.59, -1.42, -2.11], ["Sn", 1.6, 1.57, 2.11], ["Sn", -1.6, 1.57, -2.11], ["Zn", -1.45, 0.1, 3.2], ["Zn", 1.45, 0.1, -3.2], ["Zn", -1.52, -3.01, 1.07], ["Zn", 1.53, -3.02, -1.07]], "-3": [["O", -1.66, -1.48, -0.11], ["O", 1.66, -1.48, 0.1], ["O", 0.21, 0.17, 2.25], ["O", -0.21, 0.17, -2.25], ["O", -1.66, 1.61, -0.09], ["O", 1.66, 1.61, 0.08], ["Zn", -2.93, -0.02, 0.04], ["Zn", 2.93, -0.02, -0.05], ["Zn", 1.59, -1.36, 2.07], ["Zn", -1.59, -1.36, -2.07], ["Sn", 1.6, 1.63, 2.1], ["Sn", -1.6, 1.63, -2.1], ["Zn", -1.51, -2.93, 1.05], ["Zn", 1.52, -2.93, -1.06], ["Zn", -1.45, 0.16, 3.19], ["Zn", 1.45, 0.16, -3.2]]}}}, "notes": {"on all the methods": ["Charges from +3 to −3 were calculated, in a supercell of 112 atoms whose images lie 12.2 Å apart. There, at one mean-value k-point, away from Γ, VASP relaxed 109 defect structures with PBEsol, and then, with r²SCAN, the best at each charge that the defect held. A relaxation stops, often at its first step in the second functional, once it is predicted to gain under 4 meV more in the first or 8 meV in the second (16 after its first step), and that gain is counted. One that runs out of steps may have up to 50 meV left. The size correction (after Kumagai and Oba) uses a static permittivity of 10.9. Of the structures in PBEsol, 44 began from random distortions, at charges of +2, 0, −1, −2 and −3, and twelve of these came to no usable end. Where PBEsol left other forms near the best there, the lowest few were relaxed in r²SCAN too. Last, five in PBEsol began from the best structure of a nearby charge. That stage found no clearly lower state that is counted. Afterwards the best structure was relaxed again in r²SCAN with another net moment: 2 μB at +3 and 2 μB at +1. Such starting structures were picked by the spins that a hybrid or a second code had found in a first pass, by close d orbitals, or by the next charge's new spin. That gave a lower state, in the first supercell by 0.24 eV at +1 (from 0 to 2 μB). With 2 μB at +3 it came to no usable end. After all that, one more structure was supplied, since other runs of ours suggested a lower state or a further stable charge. At +1 there was one from an earlier pass of this study, which only a hybrid had reached. That one was relaxed in r²SCAN in the first supercell and, if it was sound there, in the larger one, which decides. At +1 it gave no clearly lower state that is counted in r²SCAN.", "Only the nearest neighbours are listed, so longer bonds may be left out.", "Every value leaves out spin–orbit coupling, which in r²SCAN hardly changes the host's gap.", "The host was relaxed with its symmetry kept. On a coarser k-mesh that both codes took, VASP's gap with the supercell's PAW files differs from our DFT code's in HSE06 by −0.052 eV (−1.6%), and in DD-RSH-CAM by −0.070 eV (−1.5%). The conduction-band bottom is set by our DFT code's gap, so depths below it from VASP's cells would change by as much against VASP's own.", "DD-RSH-CAM's share of exact exchange comes from the electronic permittivity in r²SCAN, and wasn't made self-consistent. Fitted to the screening in the random-phase approximation on r²SCAN's bands, its inverse range is 1.46 Å⁻¹.", "The search can still miss a lower structure. In 91 settled defects of a random sample, twelve further random starting structures at each charge that they held lowered the least energy at some Fermi level by over 0.1 eV in 11, in r²SCAN's first supercell. The median of those falls was 0.4 eV (17% of the gap), and the largest 1.9 eV. Counting unstable charges too, 27 of 424 states fell by over 0.1 eV. This record's values include no such further random structures.", "To scale any error here, 0.1 eV is 3.1% of this crystal's gap in HSE06. The tests and other runs of ours that the methods' notes cite mostly used earlier builds of the programs."], "on r²SCAN": ["Aligned by the mean electrostatic potential, HSE06's valence-band top lies 0.96 eV below r²SCAN's, and its conduction-band bottom 0.30 eV above r²SCAN's, whose gap is 2.01 eV with the supercell's settings. Unless it is said below, a deep level stays put while those edges move, so its depth changes by that edge's shift.", "With r²SCAN, VASP also relaxed the states that are stable or nearly so in a larger supercell, of 280 atoms whose images lie 16.2 Å apart, and corrected them likewise. That changed their energies by −0.10 eV at +2, −0.01 eV at +1, −0.04 eV at 0, −0.04 eV at −1, −0.02 eV at −2, 0.00 eV at −2 with the hole trapped, 0.00 eV at −2 with the hole trapped in another way and −0.12 eV at −3. The results include those changes, while the structures and the relaxation that follows a capture are the first cell's. Any other charge takes the change of the nearest one that was repeated without a trapped carrier. Counting from the valence-band top, the first cell alone gave (+2/0) at 0.31 eV; (0/−1) at 1.63 eV; (−1/−2) at 1.70 eV; (−2/−3) at 2.36 eV. Not all of that is settled. A still larger cell might move (−2/−3) by up to as much again, either way.", "It isn't clear whether one of its orbitals shifts with a band edge from r²SCAN to HSE06, which leaves its donor level (between 2.94 and 3.27 eV below the conduction-band bottom) unsettled.", "At a charge of −3, it has 6 O at 2.22 to 2.32 Å, where Sn had 6 O at 2.03 to 2.11 Å. At a charge of −2, with one unpaired electron and 60% of the atoms' spin on two O, it has 6 O at 2.24 to 2.28 Å, where Sn had 6 O at 2.03 to 2.11 Å. At a charge of −1, it has 6 O at 2.17 to 2.25 Å, where Sn had 6 O at 2.03 to 2.11 Å, and lies 0.3 Å off the site, and 2 O atoms have moved 0.8 Å off their sites, and two O have formed a bond of 1.52 Å. At a charge of 0, with one unpaired electron and 80% of the atoms' spin on two O, it has 6 O at 2.17 to 2.26 Å, where Sn had 6 O at 2.03 to 2.11 Å, and lies 0.3 Å off the site, and 2 O atoms have moved 0.9 Å off their sites, and two O have formed a bond of 1.37 Å. At a charge of +2, with one unpaired electron and 48% of the atoms' spin on three O, it has 5 O at 2.15 to 2.33 Å, where Sn had 6 O at 2.03 to 2.11 Å (of which 1 O is now 2.63 Å away), and lies 0.3 Å off the site, and one O atom has moved 2.3 Å off its site, and two O have formed a bond of 1.37 Å.", "These energies put the crystal 7 meV per atom above its competing phases of other formulas, which is within the functional's error, so it is taken as level with them, which narrows the chemical potentials' range or fixes them.", "At a charge of 0 the defect can capture an electron from the conduction-band bottom, which frees 1.64 eV. The atoms then move, by 3.5 amu^½ Å in mass-weighted distance, and give 1.29 eV to phonons, so the emission peaks at 0.35 eV. Of that relaxation, 0.28 eV is the correction for the cell's size, mostly for the ions' polarisation beyond it. The motion and its forces are only those within the cell. By the forces that set off that motion, the phonons' mean energy is 82 meV, and so the Huang–Rhys factor is 16. That makes the band 0.77 eV wide at half its height in the cold, and 0.80 eV at 300 K. The two states' parabolas cross 0.02 eV up, which is the classical barrier to capture without light. Any error in HSE06's gap passes into these energies. Stiff modes rule the phonons' mean energy, so the Huang–Rhys factor is a lower bound. By these energies so much of what the capture frees goes to phonons that it would hardly give light, so its peak and width are only for information. In our tests of an earlier version of this method in GaN, emission peaks were 0.15 to 0.9 eV too low, or 4 to 26% of its gap.", "The energy at a charge of +2 turns on whether one of its orbitals shifts with a band edge from r²SCAN to HSE06, so neither that nor its levels are settled. Whether a charge more positive than 0 is stable isn't known, since that turns on an energy that this method can't give.", "These numbers aren't settled, and are only for information. Counted from the valence-band top, the runs put the level (+2/0) at 0.34 eV.", "O₂ is taken as no richer than at 1000 K and 1 bar, and all else is at 0 K.", "The size correction reaches 2.1 eV in the first supercell, so the energy at a charge of −3 is less sure. The charge −1 is stable by only 0.05 eV, which is within this method's error, so it may not be stable at all. HSE06 often makes so wide a gap too narrow, by a few tenths of an eV or, in the widest, by over 2 eV, so levels may lie further from one edge or both than is given, and one just inside the true gap may be missed. The edges' error also passes into the formation energies of charged states, and of those with a shallow or localised carrier.", "The chemical potentials rest on energies at 0 K in r²SCAN, by our DFT code, of the elements, the host and any competing phases, each relaxed within its symmetry and searched for lower magnetic states in small cells. Those phases were picked from lists of known and predicted crystals by earlier calculations and learned potentials' estimates, so one may have been missed. Unmeasured cells that seem to be only the host with a little of the guest weren't counted.", "The potentials depend on a compound of which our lists have no measured structure. If it isn't really so stable, the defect would usually cost less.", "Between the charges +2 and 0 this Na's Bader charge changes by only 0.01 e, so the carriers that make that difference probably lie mostly on the host's atoms.", "Between the charges 0 and −1 this Na's Bader charge changes by only 0.01 e, so the carriers that make that difference probably lie mostly on the host's atoms.", "Between the charges −1 and −2 this Na's Bader charge changes by only 0.01 e, so the carriers that make that difference probably lie mostly on the host's atoms.", "Between the charges −2 and −3 this Na's Bader charge changes by only 0.01 e, so the carriers that make that difference probably lie mostly on the host's atoms.", "This Na has no valence electron left to give once the defect's charge is −3, so at −1 the further holes are on the host's atoms."], "on HSE06": ["Our DFT code then relaxed the perfect cell and eleven of the defect's structures in HSE06, on the same lattice. The perfect cell's atoms moved by up to 0.02 Å, which gained 0.12 eV, and the defect's structures were given the same moves beforehand. The valence-band top and the gap of 3.31 eV are HSE06's by our DFT code for the crystal's own cell, whose atoms were relaxed likewise, but on a k-mesh and with its symmetry kept. That widened the gap by 0.04 eV.", "A charge of +3 isn't counted, since its last carriers may belong to the host, and stay near the defect only in so small a cell. But it may be a real state of the defect.", "At each structure's end our DFT code searched for a lower electronic state, with the net spin free. The atoms were held in that search, so it can miss a state that is lower only once they have moved. At a charge of +3 the state that counts is that search's, with opposed moments and no net spin, and lies 1.23 eV below the state with no net spin from which the search began, which is part of its gain on relaxing.", "At a charge of +3 the defect was also relaxed from the structure and spin that it has in DD-RSH-CAM, which gave no clearly lower state that it holds tightly. Last, this hybrid relaxed the defect straight from each supplied structure. At +1 that gave the state that counts, whose gain on relaxing is from there.", "With r²SCAN, VASP also relaxed the states that are stable or nearly so in a larger supercell, of 280 atoms whose images lie 16.2 Å apart, and corrected them likewise. That changed their energies by −0.10 eV at +2, −0.01 eV at +1, −0.04 eV at 0, −0.04 eV at −1, −0.02 eV at −2 and −0.12 eV at −3. HSE06 wasn't run in that cell, and its energies at those charges are given the same changes. A still larger cell might move a level by up to as much again, either way. Any other charge takes the change of the nearest one that was repeated without a trapped carrier. Where its own hole is spread and not trapped, that state takes the change of the one without it. But the hybrid's state takes −0.02 eV at +1 instead, which is r²SCAN's change for another of its structures or spins.", "As the Fermi level rises through the gap, the defect's charge seems to go from +3 to 0, then −1, then −3. (+3/0) isn't settled, and came out 0.40 eV above the valence-band top and 2.91 eV below the conduction-band bottom. It takes more than one electron at once (negative U), and there the charge +2 lies 0.74 eV higher and +1 lies 0.04 eV higher. (0/−1) lies 1.78 eV above the valence-band top and 1.53 eV below the conduction-band bottom. (−1/−3) lies 2.10 eV above the valence-band top and 1.21 eV below the conduction-band bottom. It takes more than one electron at once, but there the charge −2 lies 0.10 eV higher, so near that a negative U isn't shown.", "Counting from the valence-band top, the study from r²SCAN's energies, in HSE06's gap of 3.27 eV on r²SCAN's structure, has (+2/0) at 0.34 eV; (0/−1) at 1.63 eV; (−1/−2) at 1.73 eV; (−2/−3) at 2.26 eV. Not all of that study's levels are settled.", "At a charge of −3, it has 6 O at 2.23 to 2.33 Å, where Sn had 6 O at 2.02 to 2.10 Å. At a charge of −1, it has 6 O at 2.17 to 2.26 Å, where Sn had 6 O at 2.02 to 2.10 Å, and lies 0.3 Å off the site, and 2 O atoms have moved 0.9 Å off their sites, and two O have formed a bond of 1.48 Å. At a charge of 0, with one unpaired electron and 89% of the atoms' spin on two O, it has 6 O at 2.15 to 2.25 Å, where Sn had 6 O at 2.02 to 2.10 Å, and lies 0.3 Å off the site, and 2 O atoms have moved 1.0 Å off their sites, and two O have formed a bond of 1.31 Å. At a charge of +3, it has 4 O at 2.21 to 2.56 Å and 1 Zn at 2.67 Å, where Sn had 6 O at 2.02 to 2.10 Å (of which 4 O are now 2.97 to 4.29 Å away), and lies 2.2 Å off the site, and one O atom has moved 1.9 Å off its site, and two O have formed a bond of 1.29 Å.", "The defect's own relaxation in HSE06 gained 3.30 eV at +3, 0.53 eV at +2, 0.00 eV at +1, 0.09 eV at 0, 0.03 eV at −1, 0.05 eV at −2 and 0.02 eV at −3.", "At a charge of −1 the defect can capture a hole from the valence-band top, which frees 1.78 eV. The atoms then move, by 4.4 amu^½ Å in mass-weighted distance. Any error in HSE06's gap passes into these energies. With the atoms held, the captured hole's level lies near its band as the supercell's own run has that, which needn't be at the edge from which these energies count. So it may be mixed with that band's states, which would weaken the forces, and the relaxation energy, the phonons' energy, the Huang–Rhys factor, the barrier and any emission aren't settled. This hybrid's light, as it's calculated here, wasn't checked against measurement.", "HSE06 often makes so wide a gap too narrow, by a few tenths of an eV or, in the widest, by over 2 eV, so levels may lie further from one edge or both than is given, and one just inside the true gap may be missed.", "The search can miss holes that are trapped on separate anions, and the hybrid was given a further start for them only where its notes say so, on one choice of atoms. So a state with several holes may lie lower than any here, by some tenths of an eV or more, which would move or add levels on the valence band's side.", "At a charge of +3 it has moved so far that it is really an interstitial beside a vacancy.", "This Na has no valence electron left to give once the defect's charge is −3, so at −1 and +3 the further holes are on the host's atoms."], "on DD-RSH-CAM": ["Our DFT code then relaxed the perfect cell and eleven of the defect's structures in DD-RSH-CAM, on the same lattice. The perfect cell's atoms moved by up to 0.04 Å, which gained 0.54 eV, and the defect's structures were given the same moves beforehand. The valence-band top and the gap of 4.78 eV are DD-RSH-CAM's by our DFT code for the crystal's own cell, whose atoms were relaxed likewise, but on a k-mesh and with its symmetry kept. That widened the gap by 0.08 eV. DD-RSH-CAM's share of exact exchange falls from 100% at short range to 24% at long range, which is the inverse of the crystal's electronic permittivity, and is half way between at 0.3 Å.", "A charge of +3 isn't counted, since its last carriers may belong to the host, and stay near the defect only in so small a cell. But it may be a real state of the defect.", "At each structure's end our DFT code searched for a lower electronic state, with the net spin free. The atoms were held in that search, so it can miss a state that is lower only once they have moved. For the states that count it found none more than 0.03 eV lower.", "At a charge of +3 the defect was also relaxed from the structure and spin that it has in HSE06, which gave the state that counts, whose gain on relaxing is from there. Last, this hybrid relaxed the defect straight from each supplied structure. At +1 that gave the state that counts, whose gain on relaxing is from there.", "With r²SCAN, VASP also relaxed the states that are stable or nearly so in a larger supercell, of 280 atoms whose images lie 16.2 Å apart, and corrected them likewise. That changed their energies by −0.10 eV at +2, −0.01 eV at +1, −0.04 eV at 0, −0.04 eV at −1, −0.02 eV at −2 and −0.12 eV at −3. DD-RSH-CAM wasn't run in that cell, and its energies at those charges are given the same changes. A still larger cell might move a level by up to as much again, either way. Any other charge takes the change of the nearest one that was repeated without a trapped carrier. Where its own hole is spread and not trapped, that state takes the change of the one without it. But the hybrid's state takes −0.02 eV at +1 instead, which is r²SCAN's change for another of its structures or spins.", "As the Fermi level rises through the gap, the defect's charge seems to go from +3 to +1, then 0, then −1, then −2, then −3. (+3/+1) isn't settled, and came out 1.38 eV above the valence-band top and 3.40 eV below the conduction-band bottom. It takes more than one electron at once (negative U), and there the charge +2 lies 0.41 eV higher. (+1/0) lies 1.67 eV above the valence-band top and 3.11 eV below the conduction-band bottom. (0/−1) lies 3.01 eV above the valence-band top and 1.77 eV below the conduction-band bottom. (−1/−2) lies 3.10 eV above the valence-band top and 1.68 eV below the conduction-band bottom. (−2/−3) lies 3.39 eV above the valence-band top and 1.39 eV below the conduction-band bottom.", "Counting from the valence-band top, the study from r²SCAN's energies, in HSE06's gap of 3.3 eV, has (+2/0) at 0.34 eV; (0/−1) at 1.63 eV; (−1/−2) at 1.73 eV; (−2/−3) at 2.26 eV. That puts (+2/0) 2.94 eV, (0/−1) 1.64 eV, (−1/−2) 1.54 eV and (−2/−3) 1.01 eV below HSE06's conduction-band bottom. Not all of that study's levels are settled.", "At a charge of −3, it has 6 O at 2.23 to 2.33 Å, where Sn had 6 O at 2.01 to 2.09 Å. At a charge of −2, with one unpaired electron and 90% of the atoms' spin on one O, it has 6 O at 2.21 to 2.40 Å, where Sn had 6 O at 2.01 to 2.09 Å. At a charge of −1, it has 6 O at 2.17 to 2.26 Å, where Sn had 6 O at 2.01 to 2.09 Å, and lies 0.3 Å off the site, and 2 O atoms have moved 0.9 Å off their sites, and two O have formed a bond of 1.46 Å. At a charge of 0, with one unpaired electron and 93% of the atoms' spin on two O, it has 6 O at 2.15 to 2.25 Å, where Sn had 6 O at 2.01 to 2.09 Å, and lies 0.3 Å off the site, and 2 O atoms have moved 1.0 Å off their sites, and two O have formed a bond of 1.29 Å. At a charge of +1, with two unpaired electrons and 92% of the atoms' spin on three O, it has 6 O at 2.11 to 2.45 Å, where Sn had 6 O at 2.01 to 2.09 Å, and lies 0.3 Å off the site, and 2 O atoms have moved 0.9 to 1.0 Å off their sites, and two O have formed a bond of 1.29 Å.", "The defect's own relaxation in DD-RSH-CAM gained 0.06 eV at +3, 1.13 eV at +2, 0.05 eV at +1, 0.16 eV at 0, 0.08 eV at −1, 0.56 eV at −2 and 0.04 eV at −3.", "The following capture's numbers are only for information, and aren't settled, since one of its two states isn't counted as stable. At a charge of +3 the defect can capture an electron from the conduction-band bottom, which frees 2.99 eV. The atoms then rearrange, by 18.2 amu^½ Å in mass-weighted distance, and give 1.05 eV to phonons, so the emission peaks at 1.94 eV. Of that relaxation, 0.15 eV is the correction for the cell's size, mostly for the ions' polarisation beyond it. The motion and its forces are only those within the cell. An atom moves by 1.5 Å or more, even to the nearest copy of the final structure. Any error in DD-RSH-CAM's gap passes into these energies. So this capture's relaxation may include a step from one well to another, which one pair of parabolas doesn't describe, and no phonon energy, Huang–Rhys factor, barrier or width is given. This capture is at the level (+3/+2), 1.79 eV above the valence-band top and 2.99 eV below the conduction-band bottom. That isn't among the levels above, since the state at a charge of +2 misses being stable by 0.41 eV where it comes nearest. In that state, with one unpaired electron and 92% of the atoms' spin on four O, it has 5 O at 2.12 to 2.47 Å, where Sn had 6 O at 2.01 to 2.09 Å (of which 1 O is now 2.64 Å away), and lies 0.3 Å off the site, and one O atom has moved 2.3 Å off its site, and two O have formed a bond of 1.28 Å.", "The charge −1 is stable by only 0.05 eV, which is within this method's error, so it may not be stable at all. In the study in r²SCAN, the last hole at a charge of +1 is bound hardly more deeply, if at all, than one that traps itself in the perfect crystal, which gains 0.42 eV with its self-interaction avoided. So it may belong or pass to the host, and that charge may not be stable. In our tests on oxides of Zn, Cd or main-group metals, DD-RSH-CAM's gap was usually wider than the measured one, in nine of them by 0.7 eV on average. So this gap may be too wide, and levels may lie nearer one edge or both than is given.", "The search can miss holes that are trapped on separate anions, and the hybrid was given a further start for them only where its notes say so, on one choice of atoms. So a state with several holes may lie lower than any here, by some tenths of an eV or more, which would move or add levels on the valence band's side.", "This Na has no valence electron left to give once the defect's charge is −3, so at −1 the further holes are on the host's atoms."]}, "run_times": ["HSE06 single point, with a search for lower states, in our DFT code, 2 runs (112 atoms): 258 to 631 s each on 16 vCPUs (AMD EPYC).", "HSE06 relaxation, with a search for lower states, in our DFT code, 11 runs (112 atoms): 526 to 10,769 s each on 16 vCPUs (AMD EPYC, Intel Xeon).", "HSE06 band edges of the host in our DFT code (28 atoms): 30 s on 16 vCPUs (AMD EPYC).", "HSE06 relaxation of the host's own cell in our DFT code (28 atoms): 87 s on 8 vCPUs (AMD EPYC).", "HSE06 band edges of the host in our DFT code (28 atoms): 61 s on 8 vCPUs (AMD EPYC).", "DD-RSH-CAM single point, with a search for lower states, in our DFT code, 2 runs (112 atoms): 392 to 914 s each on 16 vCPUs (AMD EPYC).", "DD-RSH-CAM relaxation, with a search for lower states, in our DFT code, 11 runs (112 atoms): 627 to 4,799 s each on 16 vCPUs (AMD EPYC, Intel Xeon).", "DD-RSH-CAM band edges of the host in our DFT code (28 atoms): 41 s on 16 vCPUs (AMD EPYC).", "DD-RSH-CAM relaxation of the host's own cell in our DFT code (28 atoms): 169 s on 8 vCPUs (Intel Xeon).", "DD-RSH-CAM band edges of the host in our DFT code (28 atoms): 123 s on 8 vCPUs (AMD EPYC).", "HSE06 relaxation, with a search for lower states, in our DFT code (112 atoms): 60 s on one H100.", "DD-RSH-CAM relaxation, with a search for lower states, in our DFT code (112 atoms): 101 s on one H100.", "HSE06 single point of a reference in our DFT code, 2 runs (1 to 2 atoms): 18 to 22 s each on 8 vCPUs (AMD EPYC).", "r²SCAN single point, with a search for lower states, in our DFT code, 6 runs (112 atoms): 42 to 201 s each on 16 vCPUs (AMD EPYC, Intel Xeon).", "r²SCAN single point of a reference in our DFT code, 2 runs (1 to 2 atoms): 3 to 4 s each on 8 vCPUs (AMD EPYC).", "G₀W₀ of the host in our DFT code (28 atoms): 31 s on 16 vCPUs (AMD EPYC).", "G₀W₀ of a doped supercell in our DFT code, 2 runs (112 atoms): 117 to 118 s each on 16 vCPUs (AMD EPYC)."]}